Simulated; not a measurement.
{"formula": "Ag3NiPd3O8", "space_group": "C2/m", "property": "magnetic ground state among collinear orders", "method": {"name": "r²SCAN+U (U = 2.4 eV on Ni)", "program": "dft", "known_error": "On oxides and halides with a U in our tests, it told rightly whether a magnet has a net moment or is an antiferromagnet in 158 of 184, missed measured ordered moments by 0.3 μB on average, and gave an order to 10 of 11 that really have none. Its competing phases and elements may have used any of our builds. Put on one zero, their energies agreed within 0.13 meV per atom in nine of ten, but about one magnetic run in fifty ended in another state."}, "notes": ["The moments are spins alone, and a site's is that within a sphere whose radius is about 0.4 of its atom's shortest bond.", "A label such as Pd2 counts that element's sites, in the structure's order.", "Moments that are too large can reverse the polarisation's sign, as they do in iron."], "caution": "Some of these results are doubtful; see the notes after them.", "structure": {"cell": {"a": 10.59, "b": 6.074, "c": 6.277, "beta": 113.9}, "sites": [["Ag", "2a", 0, 0, 0], ["Ag", "4e", 0.25, 0.25, 0], ["Ni", "2c", 0, 0, 0.5], ["Pd", "2d", 0, 0.5, 0.5], ["Pd", "4f", 0.25, 0.25, 0.5], ["O", "4i", 0.2138, 0, 0.6918], ["O", "4i", 0.2926, 0, 0.3141], ["O", "8j", 0.0425, 0.2491, 0.3188]], "relaxed_in": "r²SCAN+U (U = 2.4 eV on Ni)", "starting_structure": "a calculated one from the Alexandria database"}, "values": {"magnetic_order": "ferromagnetic", "kind_of_order_is_decided_in_this_method": false, "net_moment_μB_per_formula_unit": 1.87, "magnetisation_T": 0.12, "site_moments_μB": {"Ni": 1.67, "Pd2": -0.04, "O1": 0.04, "O3": 0.05}, "spin_polarisation_at_fermi_level_percent": -4, "list_of_orders": [{"order": "spins opposed in none of the Ni–Ni pairs at 6.07 Å, all at 6.10 Å and all at 6.28 Å", "energy_meV_per_magnetic_atom": -2.1}, {"order": "spins opposed in all of the Ni–Ni pairs at 6.07 Å, half at 6.10 Å and none at 6.28 Å", "energy_meV_per_magnetic_atom": -1.6}, {"order": "spins opposed in none of the Ni–Ni pairs at 6.07 Å, none at 6.10 Å and all at 6.28 Å", "energy_meV_per_magnetic_atom": -0.7}, {"order": "parallel spins", "energy_meV_per_magnetic_atom": 0}]}, "ground_state": {"method": "r²SCAN+U", "program": "dft", "energy_above_hull_meV_per_atom": 113}, "notes_on_the_results": {"notes": ["By their coarse meshes of k-points, the list's energies can be several meV off.", "The polarisation is averaged over about 0.1 eV, and is negative since it favours the minority spin.", "In a separate calculation of its elastic constants at 0 K, a strain lowered the structure's energy, so it came out mechanically unstable. These values are for it undistorted.", "The magnetic order is undecided, since the lowest states are too close to rank with confidence. One of them has opposed spins and no net moment, and the values are for another.", "No state is clearly lower than this one, of those found from 16 collinear starts. The list's distances and energies, per Ni, are from rougher runs with fewer k-points, on the structure relaxed from parallel spins. With the full k-points, and relaxed only where that promised a gain, the best other state lies 1.7 meV per Ni lower. That is so slight that parallel spins are shown by convention. The list leaves out the state without moments, which lies at +1854.", "The electrons with a U may settle in several states, and this is the lowest that a search found in this cell.", "The crystal comes out as a metal with its U, which suits insulators: a U favours moments, and an order of charges or orbitals that would open a gap can be missed."]}}